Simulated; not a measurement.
{"formula": "In(OH)3", "space_group": "R-3", "property": "relaxed structure and ground state", "method": {"name": "B3LYP", "program": "dft", "in_general": "The crystal is relaxed with density functional theory in a plane-wave PAW code, using B3LYP, a hybrid functional that was fitted to molecules, with a fifth of exact exchange, with spin. DFT starts from a learned potential's guess (PET-MAD or PET-OMat) where that lies near the starting structure, and from the starting structure too where the guess goes far. A few collinear magnetic orders are tried wherever a moment survives, and the relaxation keeps the starting symmetry unless such an order lowers it. All this is at 0 K, for perfectly ordered crystals, without zero-point energy, spin–orbit coupling, a Hubbard U or long-range dispersion forces. Here r²SCAN relaxes each crystal first and searches its magnetic orders. B3LYP then relaxes it again on a coarser k-mesh, and its energy is corrected to the usual mesh by the change that r²SCAN shows between the two. In HSE06, where we tested it, that leaves an error of about 2 meV per atom in an insulator, and up to 20 in a metal. Where both functionals give a crystal no moments and a gap of over 0.15 eV, and r²SCAN shows that the coarser mesh displaces its structure, that is corrected in the same way.", "caveats": ["The real crystal is cubic, with each H in one of two places at random. This is an ordered model of it."]}, "structure": {"cell": {"a": 11.466, "c": 6.947}, "sites": [["In", "3a", 0, 0, 0], ["In", "9e", 0.5, 0, 0], ["O", "18f", 0.0089, 0.1622, 0.1774], ["O", "18f", 0.0519, 0.2729, 0.6009], ["H", "18f", 0.0208, 0.5978, 0.6535], ["H", "18f", 0.0699, 0.8807, 0.738]], "relaxed_in": "B3LYP", "starting_structure": "a calculated one from the Materials Project", "before_relaxation": {"space_group": "R-3", "cell": {"a": 11.299, "c": 6.842}, "sites": [["In", "3a", 0, 0, 0], ["In", "9e", 0.5, 0, 0], ["O", "18f", 0.0059, 0.1628, 0.1761], ["O", "18f", 0.0541, 0.2744, 0.6059], ["H", "18f", 0.0256, 0.6002, 0.6485], ["H", "18f", 0.0758, 0.8808, 0.7379]]}}, "values": {"volume_Å3_per_atom": 9.42, "density_g_per_cm3": 4.18, "formation_energy_eV_per_atom": -1.295, "band_gap_eV": 4.74, "least_direct_gap_eV": 4.85, "magnetic_order": "none"}, "notes_on_the_results": {"notes": ["Relaxed In(OH)₃: space group R-3, 28 atoms in the primitive cell, 9.42 Å³ per atom, 4.18 g/cm³", "Neighbours: In1 has 6 O at 2.19 Å [InO₆ octahedron]. In2 has 6 O (4 at 2.18 and 2 at 2.22 Å) [InO₆ octahedron, angles 87 to 93°]. O1 has 1 H at 0.98 Å and 2 In at 2.18 and 2.19 Å (In–O–In 135°). O2 has 1 H at 0.98 Å and 2 In at 2.18 and 2.22 Å (In–O–In 133°). H1 has 1 O at 0.98 Å, and faces 1 O at 1.95 Å (O–H···O 177°). H2 has 1 O at 0.98 Å, and faces 1 O at 1.78 Å (O–H···O 173°).", "Formation energy: −1.295 eV per atom, from tetragonal In (space group I4/mmm), O₂ molecules and H₂ molecules.", "Magnetism: no moments.", "r²SCAN had relaxed the crystal to 9.07 Å³ per atom.", "Band gap (B3LYP): 4.74 eV, indirect, from the zone-boundary point k = (0, 1, 0.5) to Γ. The least direct gap is 4.85 eV, at Γ. On this structure r²SCAN's gap is 3.44 eV, and its least direct gap is 3.52 eV. Here k is in the reciprocal axes of the conventional cell."]}, "run_times": {"this_calculation": ["The learned potential PET-MAD, first guess at the structure, which DFT may not use (28 atoms): 15 s on 4 vCPUs (AMD EPYC).", "r²SCAN single point, 3 runs (28 atoms): from 7 s (3×3×3 k-mesh) to 10 s (175 k-points) on 4 vCPUs, summing to 26 s.", "r²SCAN single point (28 atoms, 175 k-points): 11 s on 16 vCPUs (AMD EPYC).", "r²SCAN relaxation (28 atoms, 32 k-points, 4 steps): 7 s on 4 vCPUs (AMD EPYC 9R45).", "B3LYP relaxation (28 atoms, 3×3×3 k-mesh, 7 steps): 36 s on 16 vCPUs (AMD EPYC).", "r²SCAN single point with band energies (28 atoms, 32 k-points, bands at 41 k-points): 7 s on 16 vCPUs (Intel Xeon).", "r²SCAN single point with band energies (28 atoms, 32 k-points, bands at 6 k-points): 6 s on 4 vCPUs (AMD EPYC).", "B3LYP single point with band energies (28 atoms, 3×3×3 k-mesh, bands at 1 k-point): 54 s on 16 vCPUs (Intel Xeon).", "Together these used 32 vCPU-minutes."]}}